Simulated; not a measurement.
{"title": "The residual resistivity of amorphous Ru65Ta35", "composition, at.%": {"Ru": 65.0, "Ta": 35.0}, "series": ["The residual resistivity of amorphous Ru–Ta"], "method": "The Kubo–Greenwood formula, summed by our own script on the levels and velocities of plane-wave PAW DFT in VASP 6.6.1, in r²SCAN, PBEsol and LDA, all on structures that PBEsol relaxed at 400 eV on 2×2×2 k-points. Each method has one self-consistent run on each cell, on 8 other inequivalent k-points, at 400 eV, with a Gaussian smearing of 0.1 eV and the PBE PAW datasets Ru and Ta. The runs have no spin, and no moments were tried. A periodic cell conducts perfectly by itself, so each one's conductivity, as a mean over directions, was summed with an added scattering rate η of 0.1 to 0.5 eV (a Lorentzian's half width), and fitted to 1/(ρ + aη) + cη. The result is the cells' mean ρ, and the extrapolation is our own. The atoms are at rest, so it leaves out phonons, as well as grain boundaries, surfaces, spin–orbit coupling and localisation beyond the cell.", "structures found by": "Three glasses of 140 atoms in a cube were quenched on the learned potential PET-MAD-XS, which has no spin, with every mass set to 40 u. Each random packing was held at 4200 K for 4 ps, cooled to 1260 K at a fixed volume, in 20 ps, and then further at zero pressure. The learned potential PET-MAD relaxed its atoms, and PBEsol then relaxed those and its volume. That is a far faster quench than any real one, and a deposited film may be less dense, differently ordered, partly crystalline or of several phases.", "our tests": "We haven't tested the size of the glass's cell, or the speed of its quench.", "lab check": "This method missed its lab check on glasses. r²SCAN (or PBEsol, for one with moments) was off by a factor of 1.5 on average, where our limit for passing is 1.35, against the measured resistivities of 14 amorphous alloys of transition metals with Si, Al or N. It was too low for 12 of them, and sevenfold too low for the richest in Si. It also put two of Ti with Si in the wrong order, among three pairs that differ only in composition. All were of two elements, only one had N, and none had Cu, Ru, Rh, Ir, B, C, O or two transition metals.", "results": {"r²SCAN": {"the residual resistivity, in µΩ·cm": 139, "the same from each cell alone, µΩ·cm": [135, 133, 149], "the same from η of 0.2 to 0.6 eV, µΩ·cm": 138, "states at the Fermi level, per eV and atom": 0.77}, "PBEsol": {"the residual resistivity, in µΩ·cm": 132, "the same from each cell alone, µΩ·cm": [129, 126, 140], "the same from η of 0.2 to 0.6 eV, µΩ·cm": 130, "states at the Fermi level, per eV and atom": 0.83}, "LDA": {"the residual resistivity, in µΩ·cm": 129, "the same from each cell alone, µΩ·cm": [127, 124, 137], "the same from η of 0.2 to 0.6 eV, µΩ·cm": 128, "states at the Fermi level, per eV and atom": 0.83}}, "the methods' range, as % of their mean": 7, "each element's rough share of the states at the Fermi level within the atoms' spheres, in r²SCAN, %": {"Ru": 75, "Ta": 25}, "the relaxed cells, in PBEsol": {"density, g/cm³": 14.2, "shortest and typical distance from an atom of the first element to the nearest of the second, Å": {"Ta–Ta": [2.68, 2.96], "Ta–Ru": [2.39, 2.53], "Ru–Ru": [2.34, 2.59]}}, "the first cell": {"vectors, Å": [[12.838, 0.0, 0.0], [0.0, 12.838, 0.0], [0.0, 0.0, 12.838]], "atoms, Å": [["Ru", 6.03, 11.77, 6.76], ["Ru", 4.25, 0.65, 6.33], ["Ru", 12.1, 8.46, 7.0], ["Ru", 7.07, 3.38, 2.48], ["Ru", 6.94, 11.08, 2.33], ["Ru", 9.36, 1.85, 1.68], ["Ru", 11.84, 8.65, 1.87], ["Ru", 0.92, 10.91, 10.07], ["Ru", 11.47, 10.78, 3.34], ["Ru", 7.09, 4.11, 5.12], ["Ru", 0.49, 7.61, 4.15], ["Ru", 10.68, 11.15, 0.43], ["Ru", 10.71, 8.15, 4.16], ["Ru", 7.85, 0.56, 8.03], ["Ru", 0.75, 4.43, 1.34], ["Ru", 5.47, 6.79, 0.61], ["Ru", 9.51, 7.67, 6.38], ["Ru", 0.49, 0.31, 8.6], ["Ru", 4.76, 4.65, 2.04], ["Ru", 3.01, 12.38, 8.46], ["Ru", 6.9, 2.0, 0.25], ["Ru", 9.31, 12.17, 2.92], ["Ru", 0.26, 12.01, 1.12], ["Ru", 0.26, 5.92, 8.56], ["Ru", 7.58, 0.67, 10.73], ["Ru", 6.54, 8.93, 10.52], ["Ru", 11.13, 4.1, 8.08], ["Ru", 7.18, 3.2, 7.9], ["Ru", 5.14, 2.49, 4.11], ["Ru", 11.34, 4.4, 10.72], ["Ru", 10.92, 10.13, 10.63], ["Ru", 11.18, 0.91, 12.7], ["Ru", 0.95, 1.68, 1.9], ["Ru", 2.89, 11.03, 4.58], ["Ru", 3.31, 8.3, 1.21], ["Ru", 8.35, 9.39, 4.71], ["Ru", 8.46, 10.29, 11.89], ["Ru", 5.95, 5.56, 7.06], ["Ru", 5.23, 10.55, 9.01], ["Ru", 7.55, 7.16, 8.35], ["Ru", 9.32, 2.44, 6.6], ["Ru", 1.26, 10.64, 7.39], ["Ru", 9.33, 5.82, 4.36], ["Ru", 4.52, 2.4, 9.08], ["Ru", 2.9, 1.13, 3.94], ["Ru", 9.71, 9.25, 8.24], ["Ru", 5.33, 12.36, 0.84], ["Ru", 2.76, 3.38, 5.45], ["Ru", 6.02, 9.64, 0.3], ["Ru", 0.81, 12.4, 3.66], ["Ru", 11.75, 7.27, 10.93], ["Ru", 11.24, 3.85, 5.32], ["Ru", 7.45, 11.73, 4.74], ["Ru", 6.06, 11.51, 11.28], ["Ru", 6.96, 8.5, 2.51], ["Ru", 9.51, 7.18, 2.02], ["Ru", 0.69, 4.05, 6.72], ["Ru", 8.73, 11.28, 6.96], ["Ru", 10.42, 0.27, 8.12], ["Ru", 2.28, 10.58, 12.73], ["Ru", 2.41, 6.86, 9.51], ["Ru", 10.27, 8.47, 12.66], ["Ru", 2.56, 6.08, 2.9], ["Ru", 7.06, 1.41, 5.65], ["Ru", 4.51, 7.66, 6.05], ["Ru", 2.99, 5.79, 0.17], ["Ru", 2.34, 1.45, 10.22], ["Ru", 7.54, 4.72, 0.17], ["Ru", 2.2, 6.04, 5.54], ["Ru", 2.33, 2.1, 7.69], ["Ru", 0.47, 2.07, 4.63], ["Ru", 4.48, 10.15, 2.41], ["Ru", 10.62, 10.15, 5.78], ["Ru", 12.05, 12.4, 5.75], ["Ru", 4.43, 6.57, 11.01], ["Ru", 7.04, 3.29, 10.68], ["Ru", 7.9, 11.02, 9.43], ["Ru", 11.65, 3.13, 2.91], ["Ru", 2.53, 0.62, 12.78], ["Ru", 6.94, 6.28, 10.97], ["Ru", 5.64, 0.23, 9.07], ["Ru", 0.52, 2.63, 11.88], ["Ru", 4.96, 7.21, 3.21], ["Ru", 2.84, 9.45, 9.23], ["Ru", 2.98, 4.16, 10.51], ["Ru", 0.7, 4.65, 4.16], ["Ru", 8.74, 5.07, 9.51], ["Ru", 11.54, 6.21, 0.46], ["Ru", 9.5, 4.54, 1.83], ["Ru", 11.53, 1.75, 10.09], ["Ru", 1.81, 7.97, 11.74], ["Ta", 7.14, 7.09, 5.25], ["Ta", 3.47, 11.85, 10.88], ["Ta", 2.6, 3.49, 2.93], ["Ta", 5.03, 3.06, 6.69], ["Ta", 5.68, 9.64, 4.61], ["Ta", 11.46, 0.63, 2.74], ["Ta", 9.31, 2.54, 9.19], ["Ta", 1.97, 7.93, 7.11], ["Ta", 9.19, 2.46, 11.97], ["Ta", 4.17, 9.07, 11.55], ["Ta", 0.34, 12.81, 11.43], ["Ta", 5.2, 4.3, 12.34], ["Ta", 4.97, 1.43, 11.5], ["Ta", 2.72, 3.19, 0.03], ["Ta", 4.83, 7.75, 8.61], ["Ta", 3.12, 5.16, 7.72], ["Ta", 11.9, 6.15, 6.0], ["Ta", 0.37, 10.01, 5.1], ["Ta", 12.75, 9.65, 12.37], ["Ta", 9.96, 12.54, 10.72], ["Ta", 2.96, 12.24, 2.02], ["Ta", 0.98, 7.18, 1.26], ["Ta", 1.24, 9.96, 2.31], ["Ta", 4.69, 1.86, 1.66], ["Ta", 0.19, 8.61, 9.38], ["Ta", 9.63, 0.22, 5.35], ["Ta", 0.81, 5.45, 11.5], ["Ta", 1.72, 0.12, 6.16], ["Ta", 11.41, 3.5, 0.43], ["Ta", 11.61, 10.99, 8.2], ["Ta", 7.73, 7.78, 0.1], ["Ta", 8.93, 5.05, 6.84], ["Ta", 7.25, 0.92, 2.95], ["Ta", 8.97, 8.21, 10.34], ["Ta", 9.22, 9.75, 2.03], ["Ta", 9.16, 3.05, 4.04], ["Ta", 7.02, 9.35, 7.35], ["Ta", 9.54, 5.67, 11.91], ["Ta", 3.9, 10.27, 6.8], ["Ta", 7.23, 5.84, 2.64], ["Ta", 5.48, 4.81, 9.36], ["Ta", 2.92, 8.46, 4.14], ["Ta", 12.02, 1.86, 6.99], ["Ta", 11.55, 5.8, 2.98], ["Ta", 0.71, 3.33, 9.3], ["Ta", 10.66, 6.63, 8.71], ["Ta", 8.22, 12.43, 0.4], ["Ta", 5.04, 12.46, 4.11], ["Ta", 4.62, 5.23, 4.71]]}, "run_times": ["melting and quenching, on the learned potential PET-MAD-XS, 3 runs (140 atoms): 740 to 1,077 s each on 4 vCPUs (AMD EPYC, Intel Xeon).", "relaxations with the learned potential PET-MAD, and not DFT, 3 runs (140 atoms): 22 to 25 s each on 4 vCPUs (Intel Xeon).", "PBEsol relaxation, in VASP, 5 runs (140 atoms): 316 to 2,714 s each on 32 vCPUs (AMD EPYC, Intel Xeon).", "r²SCAN single point with optical matrix elements, in VASP, 3 runs (140 atoms): 1,403 to 1,709 s each on 32 vCPUs (AMD EPYC).", "PBEsol single point with optical matrix elements, in VASP, 3 runs (140 atoms): 772 to 3,310 s each on 32 vCPUs (AMD EPYC, Intel Xeon).", "LDA single point with optical matrix elements, in VASP, 3 runs (140 atoms): 905 to 1,312 s each on 32 vCPUs (AMD EPYC, Intel Xeon)."]}